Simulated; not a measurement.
{"formula": "Ca3Pt2As4", "space_group": "C2/m", "property": "orbital make-up of the electronic states", "method": {"name": "r²SCAN, with Löwdin's projections of the states", "program": "our DFT code", "known_error": "In our tests on 61 crystals, our DFT code and VASP agreed within 0.05 eV on a centre and 1 point on a share nine times in ten, but another choice of orbitals often changes a share by 10 to 60% of itself, and typically moves a centre by 0.1 eV, or by 0.3 for an early metal's d and 0.7 for a metal's p."}, "notes": ["Our DFT code projects the states on free atoms' orbitals, made orthogonal by Löwdin's method, and our own script averages over energy, so counts and shares are approximate.", "A shell's centre is the mean energy of the middle 80% of its filled states, over all its element's atoms, and its marks are the means around their 10% and 90% points. Its count includes its share of the bonds, so a formally empty shell has one too.", "Energies are from the Fermi level, and states are counted down to −12 eV, or −17 for As 4s and As 4p. A shell may have gaps between its marks, so its centre is a mean and needn't be a level. Weight in a distant band can pull a mark far out, and the centre too.", "Densities of states are of both spins, and are converged to about 5%, except beside narrow peaks and in dips. Those at the Fermi level are averaged over about 0.1 eV, so beside a steep edge they take in its tail.", "The rest of the states lies in shells that aren't named, such as most elements' outer s, or in no orbital, as between the atoms. Most metals' empty p shells aren't projected on, so their neighbours' counts and shares take in part of that weight.", "The empty d shell of Ca is projected on for the shares, and not for the counts.", "The d shell of Ca is wide enough to take in part of the neighbours' states, so its weight at the Fermi level can be too high.", "These states are calculated without spin–orbit coupling, which would split Pt 5d."], "values": {"filled_shells": {"Pt 5d": {"electrons_per_atom": 9.2, "centre_eV": -3.51, "lower_mark_eV": -5.3, "upper_mark_eV": -1.7}, "As 4s": {"electrons_per_atom": 1.7, "centre_eV": -11.51, "lower_mark_eV": -13.4, "upper_mark_eV": -5.4}, "As 4p": {"electrons_per_atom": 4.0, "centre_eV": -3.66, "lower_mark_eV": -6.8, "upper_mark_eV": -0.8}}, "states_at_the_fermi_level_per_eV_per_atom": 0.34, "mean_states_per_eV_per_atom_in_ranges_from_the_fermi_level": {"−1.5 to 0 eV": 0.42, "−0.3 to 0 eV": 0.34, "0 to 0.3 eV": 0.26, "0 to 1.5 eV": 0.25}, "shares_at_the_fermi_level_percent": {"As 4p": 48, "Pt 5d": 21, "Ca 3d": 20, "As 4s": 2, "the rest": 8}, "states_at_the_fermi_level_per_eV_per_atom_of_its_element": {"Ca 3d": 0.2, "Pt 5d": 0.32, "As 4s": 0.016, "As 4p": 0.37}}, "structure": {"cell": {"a": 11, "b": 4.389, "c": 8.221, "beta": 100.09}, "sites": [["Ca", "2a", 0, 0, 0], ["Ca", "4i", 0.3362, 0, 0.3353], ["Pt", "4i", 0.3947, 0, 0.7182], ["As", "4i", 0.0606, 0, 0.3848], ["As", "4i", 0.2693, 0, 0.9313]], "relaxed_in": "r²SCAN", "starting_structure": "a calculated one from the Alexandria database"}, "ground_state": {"method": "r²SCAN", "program": "our DFT code", "energy_above_hull_meV_per_atom": 68, "magnetic_order": "none"}, "notes_on_the_results": {"notes": ["Within 1.5 eV of the Fermi level the density of states, per eV and atom and averaged over about 0.1 eV, is highest (0.60) at the lower end of that range. Within 1.5 eV of the Fermi level it is lowest (0.083) at +0.70 eV."]}, "run_times": {"this_property": ["Our DFT code, r²SCAN single point with density of states, 2 runs (9 atoms, 405 k-points, 2,048-point k-mesh for the density of states): 28 to 41 s each on 16 vCPUs (AMD EPYC).", "Of these, the runs added for the analysis of the shells (methods run: r²SCAN) used 11 vCPU-minutes.", "Of these, the runs added for the analysis of the Fermi level (methods run: r²SCAN) used 7.5 vCPU-minutes.", "A calculation may also rest on runs that weren't added for it."]}}